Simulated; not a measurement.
{"formula": "Sn3BrF5", "space_group": "P2_1/c", "property": "spin–orbit splittings at the band edges", "method": {"name": "r²SCAN with spin–orbit coupling", "program": "dft", "known_error": "In our tests on 11 semiconductors with no atom heavier than tellurium, r²SCAN's split-off energies were typically 5% under the measured ones (in Carrier and Wei, arXiv:cond-mat/0403409), while its gaps are usually too narrow, and its spin splittings have had only one test against measurement (Sakano et al., arXiv:1205.3005)."}, "notes": ["The bands, and so the gap, were made self-consistent with spin–orbit coupling, with no atom moved.", "The crystal has an inversion, which with time reversal keeps every level twofold, so no band's spins are split.", "Coordinates of k are in the reciprocal axes of the conventional cell.", "The remaining notes are on the crystal's structure and ground state.", "The gap of a halide in r²SCAN is typically 25 to 35% too narrow, by our tests."], "values": {"r²SCAN_gap_without_the_coupling_eV": 3.41, "r²SCAN_gap_with_the_coupling_eV": 3.36, "valence_top_at": "near k = (0.5, 0.25, 0)", "conduction_bottom_at": "near k = (0.01, 0.26, −0.2)", "valence_spin_splitting_meV": 0, "valence_spin_splitting_coefficient_α_eV_Å": 0, "conduction_spin_splitting_meV": 0, "conduction_spin_splitting_coefficient_α_eV_Å": 0}, "structure": {"cell": {"a": 4.399, "b": 12.552, "c": 13.483, "beta": 109.01}, "sites": [["Sn", "4e", 0.0079, 0.1242, 0.1568], ["Sn", "4e", 0.4491, 0.1624, 0.8717], ["Sn", "4e", 0.5014, 0.6048, 0.8982], ["Br", "4e", 0.1424, 0.6167, 0.1238], ["F", "4e", 0.1021, 0.6219, 0.5123], ["F", "4e", 0.13, 0.163, 0.6551], ["F", "4e", 0.2838, 0.6082, 0.7273], ["F", "4e", 0.3671, 0.5053, 0.3783], ["F", "4e", 0.4181, 0.7211, 0.393]], "relaxed_in": "r²SCAN", "starting_structure": "a measured one from the Crystallography Open Database"}, "ground_state": {"method": "r²SCAN", "program": "dft", "energy_above_hull_meV_per_atom": 9, "magnetic_order": "none"}, "notes_on_the_results": {"notes": ["Without the coupling, neither edge is a threefold level that lies clear of the other bands, so no split-off energy is given."]}, "run_times": {"this_property": ["r²SCAN+SOC single point with band energies (36 atoms, 12 k-points, with a search for the band edges over many further k-points): 52 s on 16 vCPUs (AMD EPYC)."]}}